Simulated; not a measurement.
{"formula": "C16H12CdO5", "space_group": "P2/c", "property": "Bader charges", "method": {"name": "r²SCAN+rVV10, with Bader's analysis of the density", "program": "our DFT code", "known_error": "In our tests on over 100 crystals, our DFT code's and VASP's mean charges of an element differed by 0.01 e in the median, and by about 0.3 e at most, in perchlorates, where our DFT code's match a calculation with all the electrons."}, "notes": ["Sites are numbered by element in the order of the structure's list, and are given only where an element's atoms differ by 0.05 e or more.", "A Bader charge is not an oxidation state: in a salt it's usually smaller, and in an alloy it also counts how the atoms share the space.", "Our own script averages the atoms' charges, and gives any maximum of the density on a bond between two like atoms of a non-metal or metalloid to those atoms.", "The remaining notes are on the crystal's structure and ground state.", "The gap in r²SCAN+rVV10 is typically 20 to 30% too narrow, by our tests."], "caution": "The crystal's structure or ground state is in some doubt; see the notes after the results.", "values": {"mean_charges_e": {"Cd": 1.42, "H": 0.16, "C": 0.18, "O": -1.26}, "charges_of_unlike_sites_e": {"H1": 0.65, "H2": 0.09, "H3": 0.09, "H4": 0.06, "H5": 0.03, "H6": 0.04, "C1": 1.66, "C2": -0.01, "C3": -0.01, "C4": -0.03, "C5": -0.03, "C6": -0.05, "C7": -0.01, "C8": -0.03, "O1": -1.27, "O2": -1.28, "O3": -1.23}, "mean_basin_volumes_Å3": {"Cd": 15.1, "H": 5.5, "C": 10.1, "O": 16.8}}, "structure": {"cell": {"a": 15.122, "b": 6.395, "c": 6.796, "beta": 91.79}, "sites": [["Cd", "2e", 0, 0.164, 0.25], ["H", "4g", 0.0363, 0.3936, 0.6724], ["H", "4g", 0.1813, 0.4461, 0.4641], ["H", "4g", 0.2966, 0.1292, 0.1688], ["H", "4g", 0.3288, 0.4035, 0.9265], ["H", "4g", 0.4462, 0.0217, 0.634], ["H", "4g", 0.4594, 0.2861, 0.9527], ["C", "4g", 0.1413, 0.0538, 0.5921], ["C", "4g", 0.2297, 0.1484, 0.5692], ["C", "4g", 0.2395, 0.3538, 0.5019], ["C", "4g", 0.3048, 0.0292, 0.6159], ["C", "4g", 0.3229, 0.4381, 0.4813], ["C", "4g", 0.388, 0.1142, 0.5957], ["C", "4g", 0.3992, 0.3202, 0.5292], ["C", "4g", 0.4886, 0.4005, 0.5184], ["O", "2e", 0, 0.5125, 0.25], ["O", "4g", 0.0714, 0.1644, 0.5658], ["O", "4g", 0.1369, 0.1359, 0.1418]], "relaxed_in": "r²SCAN+rVV10", "starting_structure": "a measured one from the Crystallography Open Database"}, "ground_state": {"method": "r²SCAN+rVV10", "program": "our DFT code", "energy_above_hull_meV_per_atom": 156, "magnetic_order": "none"}, "notes_on_the_results": {"notes": ["The remaining notes are on the crystal's structure and ground state.", "Its volume ends 6% smaller than in the measured structure from which it began."]}, "run_times": {"this_property": ["Our DFT code, r²SCAN+rVV10 single point with Bader charges (68 atoms, 60 k-points): 33 s on 16 vCPUs (AMD EPYC)."]}}